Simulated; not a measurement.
{"formula": "SrCrVO5", "space_group": "C2/c", "property": "band gap and magnetic moments under pressure", "method": {"name": "r²SCAN+U (U = 1 eV on Cr and 1 eV on V), from cells of slightly less and more volume with the shape and atoms relaxed, at 0 K", "program": "dft", "known_error": "In our tests of r²SCAN on nine mostly stiff crystals without moments, the gap's dE/d ln V was on average 1.0 eV from the measured one and its dE/dP 7 meV per GPa, though a soft crystal's error per GPa can be many times that, and those tests say nothing of a magnet's slopes."}, "notes": ["The remaining notes are on the crystal's structure and ground state.", "In our tests on oxides, the gap in r²SCAN with a U missed measured ones by 0.5 eV on average, and was about as often too wide as too narrow.", "r²SCAN+U can choose the wrong magnetic order, or give one to a crystal that really has none."], "caution": "Some of these results are doubtful; see the notes after them.", "values": {"gap_slope_with_pressure_meV_per_GPa": -21.8, "gap_slope_with_log_volume_eV": 2.32, "least_direct_gap_slope_with_log_volume_eV": 1.95, "log_moment_slope_with_log_volume": 0.2, "hydrostatic_bulk_modulus_GPa": 106}, "structure": {"cell": {"a": 6.864, "b": 9.081, "c": 7.202, "beta": 113.58}, "sites": [["Sr", "4e", 0, 0.3234, 0.25], ["Cr", "4a", 0, 0, 0], ["V", "4e", 0, 0.6861, 0.25], ["O", "4e", 0, 0.0634, 0.25], ["O", "8f", 0.0989, 0.2064, 0.61], ["O", "8f", 0.1901, 0.4283, 0.9108]], "relaxed_in": "r²SCAN+U (U = 1 eV on Cr and 1 eV on V)", "starting_structure": "a calculated one from the Alexandria database"}, "ground_state": {"method": "r²SCAN+U", "program": "dft", "energy_above_hull_meV_per_atom": 76, "band_gap_eV": 0.92, "magnetic_order": "antiferromagnetic"}, "notes_on_the_results": {"notes": ["With 2% less and more volume (steps of 0.02 in ln V), and the shape and atoms relaxed, in the same magnetic order, the pressure changes by +2.21 and −2.04 GPa, which is a bulk modulus of 106 GPa. Each 1% of volume changes a by 0.48%, b by 0.20% and c by 0.41%, and the angles too.", "The r²SCAN+U gap changes by −47 meV when squeezed and by +46 meV when stretched, so dE/d ln V is 2.32 eV and dE/dP is −21.8 meV per GPa.", "The least direct gap changes by −39 meV when squeezed and by +39 meV when stretched, so its dE/d ln V is 1.95 eV and its dE/dP is −18.4 meV per GPa.", "The integral of the spin density's size, which is 0.37 μB per atom, changes by −0.38% when squeezed and by +0.40% when stretched, so d ln m/d ln V is 0.20.", "In this method a strain lowers the structure's energy, so it is mechanically unstable, and these results are for it with its symmetry kept."]}, "run_times": {"this_property": ["r²SCAN+U relaxation in a fixed cell, 7 runs (16 atoms, 192 k-points, spin-polarised): from 30 s (2 steps) to 2.2 min (5 steps) on 16 vCPUs, summing to 7.1 min.", "r²SCAN+U single point with band energies, 3 runs (16 atoms, 192 k-points, bands at 97 k-points, spin-polarised): 20 to 29 s each on 16 vCPUs (AMD EPYC), summing to 75 s.", "Together these used 2.2 vCPU-hours."]}}